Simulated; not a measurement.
{"property": "core-level binding energies and their shifts (XPS)", "surface": "Ir(111), with a quarter layer of O in fcc hollows (2×2)", "species": "Br2 (bromine), after a reaction on the surface. It is split into 2 × Br (bonded to the surface's Ir). Within the adsorbate 1 Br–Br bond opened.", "structure_from": "r²SCAN+rVV10 in our DFT code relaxed it, after a search with a learned potential. That search was for the whole adsorbate and met this product on the way, so other products may lie lower, and the barrier to it wasn't calculated. In that functional it lies at -3.25 eV from the clean slab and the free adsorbate.", "series": ["Core levels of the products of the adsorption of the halogens on Ir(111), with a quarter layer of O in fcc hollows (2×2), changing the halogen"], "slab": "The slab was cut from the bulk crystal, with 4 atomic layers. The lowest 2 are held at the bulk's places. Here its cell has 64 Ir, 4 O and 2 Br in all, on 1.02 nm², which makes 0.98 of the added species per nm².", "definition": "A binding energy is the energy that takes one electron out of that atom's core shell, with the other electrons relaxed and the nuclei held, as in the main line of an X-ray photoelectron spectrum (XPS). It counts from the Fermi level. For a shift from a gas, the clean face's work function is added. A shift is this line less the other, so that a positive one is a higher binding energy. Its initial-state part is the change in the depth of the shell's Kohn–Sham level without a hole, and its final-state part is the rest, which is negative where the hole is better screened. Satellites, multiplets and vibrations are left out.", "method": "Plane-wave PAW DFT in VASP 6.6.1, in r²SCAN, RPBE and PBEsol, all on that one structure, with a cutoff of 450 eV, real-space projectors, Gaussian smearing of 0.15 eV, a shifted 3×3 mesh, and the Coulomb kernel cut off across the vacuum. The PAW files are Ir, O and Br_GW. Each energy is the difference of two self-consistent total energies, with and without the hole (ΔSCF). The hole is spherical and has no spin, and the rest of the core is frozen. The runs have no spin. The electron goes to the Fermi level. Our own classical correction, for a charge and its mirror image with the calculated dipole, takes out the repulsion of the hole's periodic images. Charges are Bader's, from critic2, and count the hole's own. They're only a rough guide to a shift, since a hole makes its atom's basin swell, and the border between two atoms of one element moves easily. So a species' gain of Bader electrons overstates what the hole draws from the slab, most of all where its atom is bonded to the surface. A bond here is a distance within about 0.4 Å of the sum of two covalent radii.", "scale": "The calculation gives only differences, so each functional is made to match one measured line of each element, which no shift depends on: Br 3d5/2 at 77.36 eV in HBr gas (as given by Beach, 1985); Ir 4f7/2 at 60.8 eV from the Fermi level in iridium (as given by the X-Ray Data Booklet).", "known_errors": "Our lab check was on faces of metals, clean and with atoms or small molecules. r²SCAN missed 19 measured shifts of the substrate's own top atoms by 0.07 eV on average, or 20% of their mean size (RPBE by 0.06 eV and PBEsol by 0.06 eV), and by 0.1 at most, and had the right sign in 15 of the 15 of 0.2 eV or more. It missed 34 binding energies by 0.20 eV on average, or 0.05% (RPBE by 0.26 eV and PBEsol by 0.27 eV), and by 0.7 at most. In a change of those from one species or surface to another it missed by 0.29 eV, or 23% of the changes' mean size. That met our own marks. On the molecules by which we chose the PAW files, r²SCAN's shifts differed on average from those of all-electron PySCF, whose whole core relaxes, by 0.08 eV for Br (3%; 4 molecules; 0.01 eV in the final-state part alone). No all-electron calculation has tested the frozen core of Ir. In tests on Al, Cu or Ru, a line moved by 0.02 eV on average and 0.07 at most with the holes twice as far apart, at the same coverage (6 holes, in PBEsol); by 0.01 eV on average and 0.02 at most with a finer k-mesh (6 holes, in PBEsol); by 0.04 eV on average and 0.14 at most with a cutoff of 600 eV and exact projectors (6 holes, in r²SCAN). At the top of a tall species the holes' distance moved one by 0.11 eV. No thicker slab of a metal was tested. No shift of a surface species from a free molecule was checked against measurements, and such a one also has the error of the face's vacuum level. The lines are for this coverage, and include the field of the species in the other cells. In three PBEsol tests outside metals, a quarter of the coverage moved a line by 0.14 to 0.37 eV, or 14 to 27% of the species' change to the vacuum level. A line also depends on its structure: bonds 0.02 Å shorter moved one molecule's Hf 4f by 0.22 eV.", "substrate": {"about": "Its own lines are of a hole in a supercell of 64 atoms of the bulk crystal, at the slab's calculated lattice. The scales' crystals have lattices of their own, so even a pure metal's line can differ a little from the one that sets its scale.", "binding_energy_eV": {"Ir 4f7/2": {"r²SCAN": 60.81, "RPBE": 60.81, "PBEsol": 60.81}}, "clean_face's_work_function_eV": {"r²SCAN": 5.71, "RPBE": 5.47, "PBEsol": 5.73}, "work_function_with_the_species_in_r²SCAN_eV": 6.09}, "lines": [{"line": "Br 3d5/2", "atom": "Br1", "which_is": "Br, bonded to Ir of the surface", "atoms_like_it_with_itself": 2, "bond_lengths_ang": {"surface Ir": [2.43]}, "height_over_the_clean_face's_outermost_heavy_atom_ang": 1.2, "binding_energy_eV": {"r²SCAN": 67.3, "RPBE": 67.5, "PBEsol": 67.5}, "shifts": [{"from": "free Br2's Br bonded to Br", "eV": {"r²SCAN": -4.46, "RPBE": -4.42, "PBEsol": -4.23}, "initial-state_part_in_r²SCAN_eV": -1.05, "final-state_part_in_r²SCAN_eV": -3.41}], "in_r²SCAN": {"bader_charge_without_and_with_the_hole_e": [-0.26, 0.12], "species'_gain_of_bader_electrons_with_the_hole": 0.66, "correction_for_the_hole's_images_already_included_eV": -0.02}}, {"line": "Ir 4f7/2", "atom": "Ir2", "which_is": "surface Ir bonded to 9 Ir, and to Br of the species", "atoms_like_it_with_itself": 2, "bond_lengths_ang": {"Ir": "2.71 to 2.74", "species Br": [2.43]}, "height_over_the_clean_face's_outermost_heavy_atom_ang": -1.2, "binding_energy_eV": {"r²SCAN": 60.52, "RPBE": 60.54, "PBEsol": 60.55}, "shifts": [{"from": "the substrate's own line", "eV": {"r²SCAN": -0.29, "RPBE": -0.27, "PBEsol": -0.26}, "initial-state_part_in_r²SCAN_eV": -0.35, "final-state_part_in_r²SCAN_eV": 0.06}], "in_r²SCAN": {"bader_charge_without_and_with_the_hole_e": [0.07, -0.11], "correction_for_the_hole's_images_already_included_eV": 0.0}}], "agreement_of_the_functionals": {"shifts_whose_sign_they_agree_on": 2, "shifts_whose_sign_they_disagree_on": 0, "their_mean_span": "0.13 eV, or 5% of the shifts' mean size"}, "clean_face's_top_atoms'_binding_energies_in_r²SCAN_eV": ["Ir bonded to O and 9 Ir, 1.2 Å deep: 60.71", "Ir bonded to 9 Ir, 1.3 Å deep: 60.08", "Ir bonded to 12 Ir, 3.4 Å deep: 60.88"], "structure": {"about": "In Å, with z along the outward normal. The atoms with lines are numbered, and the rest of the species and the slab's nearest atoms follow.", "cell_ang": [[10.844, 0.0, 0.0], [-5.422, 9.391, 0.0], [0.0, 0.0, 20.0]], "atoms": ["Br1 0.00 0.00 0.00", "Ir2 -5.41 -0.02 -2.43", "Br -5.42 0.00 0.00", "Ir 0.01 -0.02 -2.43", "Ir -2.70 -0.10 -2.45", "Ir -4.06 0.76 -4.66", "Ir -5.41 -1.57 -4.66", "Ir -6.76 0.76 -4.67", "Ir -8.12 -0.10 -2.45", "Ir -4.13 2.39 -2.44", "Ir -6.84 -2.35 -2.44", "Ir -3.99 -2.35 -2.44", "Ir -6.70 2.39 -2.44", "O -2.71 1.56 -1.28", "O -5.41 -3.15 -1.24", "O -8.13 1.56 -1.28", "O 0.01 -3.15 -1.24"]}, "run_times": ["the ground state of a slab in VASP, in PBEsol and then RPBE and then r²SCAN (70 atoms): 3,447 s on 16 vCPUs (AMD EPYC).", "a core hole of a slab in VASP, in PBEsol and then RPBE and then r²SCAN, 2 runs (70 atoms): 1,990 to 2,015 s each on 16 vCPUs (AMD EPYC, Intel Xeon)."]}